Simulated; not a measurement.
{"material": "amorphous Nd₂Zr₂O₇ on 4H-SiC", "family": "amorphous insulators on GaN and silicon carbide", "design": {"channel": "4H-SiC", "host": "Nd", "guest": "Zr", "share": 0.5, "nitrogen": 0}, "what": "one periodic stack of amorphous Nd₂Zr₂O₇ and 4H-SiC(0001), with two interfaces", "formula": "Nd16Zr16C120H24O68Si120", "method": "Quenched from the melt with the learned potential PET-MAD, and partly relaxed in r²SCAN (our DFT code) with the channel's inner planes held. The barriers use this stack's line-up, HSE06 edges for the channel, and dielectric-dependent PBE0 edges for the vibrating glass. The channel is two mirrored halves, whose backs are capped with hydrogen and face each other across a gap.", "check_against_measurements": {"summary": "Barriers for holes were compared with 18 photoemission values from three groups, mostly of simple oxides on GaN. A change of insulator within one group's values was 0.63 eV off, against 1.03 eV for predicting no change, but among the metal oxides alone it was hardly better than predicting no change. Barriers for electrons failed the same check (1.6 eV off, no better than no change), and oxynitrides, the interface's own dipole and the other properties are unchecked.", "properties": {"barrier for holes": {"bar": "missed, with an error in a change of 0.63 eV, where 0.5 was allowed and predicting no change gives 1.03", "least_change_taken_as_resolved": "0.65 eV"}}, "failed": {"barrier for electrons": "an error in a change of 1.63 eV, against a bar of 0.50 and 1.60 for predicting no change"}}, "known_limit": "Against 12 measured cases on GaN and SiC, ten of this method's conduction edges were within about 0.8 eV, as often high as low. MgO's was about 3 eV too low, and that of an oxide of Al and Ti 1.5 eV too high. So a change in the barrier for electrons between insulators was no better than predicting none. Where our DFT code holds a lanthanide's 4f shell in the core, it uses pslibrary's PAW files with an added f projector. That projector was set by agreement with VASP, so a repeat in VASP isn't wholly independent.", "caveats": ["The learned potential treated Nd as La. DFT has Nd with its 4f shell in the core, so the edges leave out any 4f levels.", "By our own rule, a cell is partly crystallised if its cations' strongest Bragg peak is over half a perfect crystal's. Glassy ones have 0.15 to 0.4 of it, and some lie between.", "The hybrid's gaps of these glasses can miss those of real films by about 2 eV either way. Silica's is 9.9 eV against a measured 8.9 (Afanas'ev and Stesmans, 2000), and MgO's barriers on GaN are 2.3 eV for holes and 0.1 for electrons, against a measured 1.2 and 2.8 (Supardan and colleagues, 2019)."], "quench_ps": 13.8, "partly_crystallised": false, "strongest_bragg_peak_of_the_cations": 0.464, "barriers_ev": {"electrons": 0.015, "holes": 2.387}, "r2scan_gap_at_one_k_point_ev": 2.111, "largest_force_left_ev_angstrom": 0.474, "structure_from_learned_potential": {"lattice_angstrom": [[9.228, 5.328, 0.0], [-9.228, 5.328, 0.0], [0.0, 0.0, 44.895]], "sites_fractional": [["Si", 0.9937, 0.4972, 0.6099], ["Si", 0.1629, 0.8317, 0.6124], ["Si", 0.9915, 0.9982, 0.6121], ["Si", 0.1599, 0.3312, 0.61], ["Si", 0.3266, 0.6595, 0.6096], ["Si", 0.3292, 0.1685, 0.6108], ["Si", 0.4998, 0.5005, 0.6097], ["Si", 0.6592, 0.8346, 0.6103], ["Si", 0.4956, 0.9998, 0.6098], ["Si", 0.6618, 0.3337, 0.6091], ["Si", 0.8299, 0.6642, 0.61], ["Si", 0.8242, 0.1669, 0.6118], ["C", 0.1621, 0.6654, 0.5971], ["C", 0.328, 0.9991, 0.5974], ["C", 0.1598, 0.1641, 0.5971], ["C", 0.3299, 0.4959, 0.5961], ["C", 0.4919, 0.8307, 0.5964], ["C", 0.4959, 0.3334, 0.596], ["C", 0.665, 0.6685, 0.5967], ["C", 0.8279, 0.0014, 0.5974], ["C", 0.6613, 0.1659, 0.596], ["C", 0.8296, 0.4992, 0.5957], ["C", 0.9972, 0.8332, 0.5978], ["C", 0.9936, 0.3307, 0.5968], ["Si", 0.1659, 0.6669, 0.5546], ["Si", 0.3321, 0.9996, 0.5547], ["Si", 0.1652, 0.166, 0.5547], ["Si", 0.3328, 0.499, 0.5541], ["Si", 0.4986, 0.8329, 0.5542], ["Si", 0.4991, 0.3332, 0.5541], ["Si", 0.6666, 0.6671, 0.5544], ["Si", 0.8328, 0.0007, 0.5549], ["Si", 0.666, 0.1664, 0.5542], ["Si", 0.8328, 0.5, 0.554], ["Si", 0.9999, 0.8336, 0.5549], ["Si", 0.9986, 0.3324, 0.5545], ["C", 0.1667, 0.5, 0.5404], ["C", 0.3333, 0.8333, 0.5404], ["C", 0.1667, 1.0, 0.5404], ["C", 0.3333, 0.3333, 0.5404], ["C", 0.5, 0.6667, 0.5404], ["C", 0.5, 0.1667, 0.5404], ["C", 0.6667, 0.5, 0.5404], ["C", 0.8333, 0.8333, 0.5404], ["C", 0.6667, 1.0, 0.5404], ["C", 0.8333, 0.3333, 0.5404], ["C", 0.0, 0.6667, 0.5404], ["C", 0.0, 0.1667, 0.5404], ["Si", 0.1667, 0.5, 0.4982], ["Si", 0.3333, 0.8333, 0.4982], ["Si", 0.1667, 1.0, 0.4982], ["Si", 0.3333, 0.3333, 0.4982], ["Si", 0.5, 0.6667, 0.4982], ["Si", 0.5, 0.1667, 0.4982], ["Si", 0.6667, 0.5, 0.4982], ["Si", 0.8333, 0.8333, 0.4982], ["Si", 0.6667, 1.0, 0.4982], ["Si", 0.8333, 0.3333, 0.4982], ["Si", 0.0, 0.6667, 0.4982], ["Si", 0.0, 0.1667, 0.4982], ["C", 0.1667, 0.6667, 0.4842], ["C", 0.3333, 0.0, 0.4842], ["C", 0.1667, 0.1667, 0.4842], ["C", 0.3333, 0.5, 0.4842], ["C", 0.5, 0.8333, 0.4842], ["C", 0.5, 0.3333, 0.4842], ["C", 0.6667, 0.6667, 0.4842], ["C", 0.8333, 0.0, 0.4842], ["C", 0.6667, 0.1667, 0.4842], ["C", 0.8333, 0.5, 0.4842], ["C", 0.0, 0.8333, 0.4842], ["C", 0.0, 0.3333, 0.4842], ["Si", 0.1667, 0.6667, 0.4421], ["Si", 0.3333, 0.0, 0.4421], ["Si", 0.1667, 0.1667, 0.4421], ["Si", 0.3333, 0.5, 0.4421], ["Si", 0.5, 0.8333, 0.4421], ["Si", 0.5, 0.3333, 0.4421], ["Si", 0.6667, 0.6667, 0.4421], ["Si", 0.8333, 0.0, 0.4421], ["Si", 0.6667, 0.1667, 0.4421], ["Si", 0.8333, 0.5, 0.4421], ["Si", 0.0, 0.8333, 0.4421], ["Si", 0.0, 0.3333, 0.4421], ["C", 1.0, 0.5, 0.4283], ["C", 0.1667, 0.8333, 0.4283], ["C", 0.0, 0.0, 0.4283], ["C", 0.1667, 0.3333, 0.4283], ["C", 0.3333, 0.6667, 0.4283], ["C", 0.3333, 0.1667, 0.4283], ["C", 0.5, 0.5, 0.4283], ["C", 0.6667, 0.8333, 0.4283], ["C", 0.5, 1.0, 0.4283], ["C", 0.6667, 0.3333, 0.4283], ["C", 0.8333, 0.6667, 0.4283], ["C", 0.8333, 0.1667, 0.4283], ["Si", 1.0, 0.5, 0.3861], ["Si", 0.1667, 0.8333, 0.3861], ["Si", 0.0, 0.0, 0.3861], ["Si", 0.1667, 0.3333, 0.3861], ["Si", 0.3333, 0.6667, 0.3861], ["Si", 0.3333, 0.1667, 0.3861], ["Si", 0.5, 0.5, 0.3861], ["Si", 0.6667, 0.8333, 0.3861], ["Si", 0.5, 1.0, 0.3861], ["Si", 0.6667, 0.3333, 0.3861], ["Si", 0.8333, 0.6667, 0.3861], ["Si", 0.8333, 0.1667, 0.3861], ["C", 0.1667, 0.6667, 0.372], ["C", 0.3333, 0.0, 0.372], ["C", 0.1667, 0.1667, 0.372], ["C", 0.3333, 0.5, 0.372], ["C", 0.5, 0.8333, 0.372], ["C", 0.5, 0.3333, 0.372], ["C", 0.6667, 0.6667, 0.372], ["C", 0.8333, 0.0, 0.372], ["C", 0.6667, 0.1667, 0.372], ["C", 0.8333, 0.5, 0.372], ["C", 0.0, 0.8333, 0.372], ["C", 0.0, 0.3333, 0.372], ["H", 0.1667, 0.6667, 0.3482], ["H", 0.3333, 0.0, 0.3482], ["H", 0.1667, 0.1667, 0.3482], ["H", 0.3333, 0.5, 0.3482], ["H", 0.5, 0.8333, 0.3482], ["H", 0.5, 0.3333, 0.3482], ["H", 0.6667, 0.6667, 0.3482], ["H", 0.8333, 0.0, 0.3482], ["H", 0.6667, 0.1667, 0.3482], ["H", 0.8333, 0.5, 0.3482], ["H", 0.0, 0.8333, 0.3482], ["H", 0.0, 0.3333, 0.3482], ["Si", 0.0041, 0.5027, 0.9993], ["Si", 0.1712, 0.8345, 0.9985], ["Si", 0.0026, 0.0004, 0.9995], ["Si", 0.1762, 0.334, 0.9975], ["Si", 0.333, 0.661, 0.0002], ["Si", 0.339, 0.1681, 0.9999], ["Si", 0.5064, 0.5034, 0.0014], ["Si", 0.6625, 0.8341, 0.0005], ["Si", 0.5044, 0.0041, 0.0019], ["Si", 0.6717, 0.3368, 0.0003], ["Si", 0.8393, 0.6694, 0.9984], ["Si", 0.8367, 0.1678, 0.9993], ["C", 0.1691, 0.6679, 0.0135], ["C", 0.3353, 0.0008, 0.0139], ["C", 0.1705, 0.1673, 0.0129], ["C", 0.3365, 0.498, 0.0143], ["C", 0.4973, 0.8329, 0.0145], ["C", 0.5039, 0.3346, 0.0142], ["C", 0.6729, 0.6709, 0.0135], ["C", 0.8345, 0.9999, 0.0134], ["C", 0.6716, 0.1698, 0.0144], ["C", 0.8375, 0.5029, 0.0134], ["C", 0.0045, 0.8347, 0.0132], ["C", 0.0072, 0.3354, 0.0121], ["Si", 0.1669, 0.667, 0.0558], ["Si", 0.333, 0.9997, 0.0561], ["Si", 0.1673, 0.1671, 0.0556], ["Si", 0.3331, 0.4991, 0.0561], ["Si", 0.4993, 0.8331, 0.0564], ["Si", 0.5005, 0.3333, 0.0562], ["Si", 0.6684, 0.6677, 0.0559], ["Si", 0.8336, 1.0, 0.0557], ["Si", 0.6678, 0.1674, 0.0563], ["Si", 0.8342, 0.5008, 0.0558], ["Si", 0.0007, 0.8334, 0.0556], ["Si", 0.0018, 0.3339, 0.0552], ["C", 0.1667, 0.5, 0.07], ["C", 0.3333, 0.8333, 0.07], ["C", 0.1667, 1.0, 0.07], ["C", 0.3333, 0.3333, 0.07], ["C", 0.5, 0.6667, 0.07], ["C", 0.5, 0.1667, 0.07], ["C", 0.6667, 0.5, 0.07], ["C", 0.8333, 0.8333, 0.07], ["C", 0.6667, 1.0, 0.07], ["C", 0.8333, 0.3333, 0.07], ["C", 0.0, 0.6667, 0.07], ["C", 0.0, 0.1667, 0.07], ["Si", 0.1667, 0.5, 0.1122], ["Si", 0.3333, 0.8333, 0.1122], ["Si", 0.1667, 1.0, 0.1122], ["Si", 0.3333, 0.3333, 0.1122], ["Si", 0.5, 0.6667, 0.1122], ["Si", 0.5, 0.1667, 0.1122], ["Si", 0.6667, 0.5, 0.1122], ["Si", 0.8333, 0.8333, 0.1122], ["Si", 0.6667, 1.0, 0.1122], ["Si", 0.8333, 0.3333, 0.1122], ["Si", 0.0, 0.6667, 0.1122], ["Si", 0.0, 0.1667, 0.1122], ["C", 0.1667, 0.6667, 0.1262], ["C", 0.3333, 0.0, 0.1262], ["C", 0.1667, 0.1667, 0.1262], ["C", 0.3333, 0.5, 0.1262], ["C", 0.5, 0.8333, 0.1262], ["C", 0.5, 0.3333, 0.1262], ["C", 0.6667, 0.6667, 0.1262], ["C", 0.8333, 0.0, 0.1262], ["C", 0.6667, 0.1667, 0.1262], ["C", 0.8333, 0.5, 0.1262], ["C", 0.0, 0.8333, 0.1262], ["C", 0.0, 0.3333, 0.1262], ["Si", 0.1667, 0.6667, 0.1683], ["Si", 0.3333, 0.0, 0.1683], ["Si", 0.1667, 0.1667, 0.1683], ["Si", 0.3333, 0.5, 0.1683], ["Si", 0.5, 0.8333, 0.1683], ["Si", 0.5, 0.3333, 0.1683], ["Si", 0.6667, 0.6667, 0.1683], ["Si", 0.8333, 0.0, 0.1683], ["Si", 0.6667, 0.1667, 0.1683], ["Si", 0.8333, 0.5, 0.1683], ["Si", 0.0, 0.8333, 0.1683], ["Si", 0.0, 0.3333, 0.1683], ["C", 1.0, 0.5, 0.1822], ["C", 0.1667, 0.8333, 0.1822], ["C", 0.0, 0.0, 0.1822], ["C", 0.1667, 0.3333, 0.1822], ["C", 0.3333, 0.6667, 0.1822], ["C", 0.3333, 0.1667, 0.1822], ["C", 0.5, 0.5, 0.1822], ["C", 0.6667, 0.8333, 0.1822], ["C", 0.5, 1.0, 0.1822], ["C", 0.6667, 0.3333, 0.1822], ["C", 0.8333, 0.6667, 0.1822], ["C", 0.8333, 0.1667, 0.1822], ["Si", 1.0, 0.5, 0.2243], ["Si", 0.1667, 0.8333, 0.2243], ["Si", 0.0, 0.0, 0.2243], ["Si", 0.1667, 0.3333, 0.2243], ["Si", 0.3333, 0.6667, 0.2243], ["Si", 0.3333, 0.1667, 0.2243], ["Si", 0.5, 0.5, 0.2243], ["Si", 0.6667, 0.8333, 0.2243], ["Si", 0.5, 1.0, 0.2243], ["Si", 0.6667, 0.3333, 0.2243], ["Si", 0.8333, 0.6667, 0.2243], ["Si", 0.8333, 0.1667, 0.2243], ["C", 0.1667, 0.6667, 0.2384], ["C", 0.3333, 0.0, 0.2384], ["C", 0.1667, 0.1667, 0.2384], ["C", 0.3333, 0.5, 0.2384], ["C", 0.5, 0.8333, 0.2384], ["C", 0.5, 0.3333, 0.2384], ["C", 0.6667, 0.6667, 0.2384], ["C", 0.8333, 0.0, 0.2384], ["C", 0.6667, 0.1667, 0.2384], ["C", 0.8333, 0.5, 0.2384], ["C", 0.0, 0.8333, 0.2384], ["C", 0.0, 0.3333, 0.2384], ["H", 0.1667, 0.6667, 0.2622], ["H", 0.3333, 0.0, 0.2622], ["H", 0.1667, 0.1667, 0.2622], ["H", 0.3333, 0.5, 0.2622], ["H", 0.5, 0.8333, 0.2622], ["H", 0.5, 0.3333, 0.2622], ["H", 0.6667, 0.6667, 0.2622], ["H", 0.8333, 0.0, 0.2622], ["H", 0.6667, 0.1667, 0.2622], ["H", 0.8333, 0.5, 0.2622], ["H", 0.0, 0.8333, 0.2622], ["H", 0.0, 0.3333, 0.2622], ["Nd", 0.9441, 0.8402, 0.7535], ["O", 0.8293, 0.6533, 0.647], ["O", 0.8941, 0.504, 0.9033], ["Zr", 0.3792, 0.8016, 0.8009], ["O", 0.6748, 0.1908, 0.9029], ["O", 0.9528, 0.7687, 0.7012], ["Zr", 0.6193, 0.7066, 0.8672], ["Zr", 0.1123, 0.6084, 0.7453], ["O", 0.3468, 0.7991, 0.8457], ["Nd", 0.1671, 0.0356, 0.6811], ["O", 0.6673, 0.3332, 0.9637], ["O", 0.6752, 0.5843, 0.7743], ["O", 0.5123, 0.5089, 0.9651], ["O", 0.3655, 0.0094, 0.9106], ["O", 0.6171, 0.5409, 0.7142], ["O", 0.9518, 0.1475, 0.7318], ["O", 0.0813, 0.5186, 0.8454], ["O", 0.9737, 0.8537, 0.8058], ["O", 0.7795, 0.3995, 0.7011], ["O", 0.1297, 0.4331, 0.7563], ["Zr", 0.3912, 0.4392, 0.9302], ["O", 0.3697, 0.3727, 0.7644], ["O", 0.6569, 0.3341, 0.6453], ["O", 0.3276, 0.6424, 0.9642], ["O", 0.4181, 0.0186, 0.8019], ["Nd", 0.5049, 0.6416, 0.7477], ["Zr", 0.9255, 0.5848, 0.6789], ["Zr", 0.2485, 0.6034, 0.8708], ["O", 0.1589, 0.0485, 0.8568], ["Nd", 0.1732, 0.0519, 0.9245], ["O", 0.2217, 0.3173, 0.7035], ["Zr", 0.013, 0.6703, 0.9316], ["O", 0.5087, 0.0177, 0.9649], ["O", 0.9824, 0.9936, 0.6489], ["Nd", 0.6752, 0.4188, 0.8832], ["O", 0.2539, 0.8082, 0.7315], ["Nd", 0.952, 0.6463, 0.8275], ["O", 0.7941, 0.9014, 0.851], ["Nd", 0.8011, 0.851, 0.9317], ["O", 0.252, 0.465, 0.9032], ["O", 0.7434, 0.8527, 0.7359], ["Nd", 0.3768, 0.0349, 0.858], ["O", 0.3182, 0.6362, 0.6462], ["Nd", 0.9793, 0.3236, 0.9289], ["O", 0.5005, 0.0068, 0.6469], ["Nd", 0.0067, 0.3439, 0.8066], ["Zr", 0.7003, 0.4611, 0.7425], ["O", 0.9952, 0.8247, 0.9094], ["O", 0.8382, 0.1705, 0.9632], ["O", 0.7107, 0.5969, 0.8466], ["O", 0.3273, 0.1742, 0.6469], ["Nd", 0.7289, 0.7579, 0.681], ["Zr", 0.5328, 0.1777, 0.9364], ["O", 0.1679, 0.693, 0.7898], ["Zr", 0.6387, 0.2091, 0.8076], ["O", 0.5239, 0.2781, 0.8365], ["O", 0.1745, 0.8325, 0.9613], ["Nd", 0.3809, 0.0501, 0.75], ["Zr", 0.7354, 0.0382, 0.7458], ["O", 0.8538, 0.6765, 0.9615], ["O", 0.4233, 0.5798, 0.8523], ["O", 0.1953, 0.6944, 0.9041], ["O", 0.6323, 0.0899, 0.8431], ["O", 0.0784, 0.164, 0.793], ["O", 0.6082, 0.8649, 0.8933], ["Zr", 0.6118, 0.1811, 0.675], ["O", 0.4263, 0.6509, 0.6991], ["O", 0.809, 0.1762, 0.6486], ["O", 0.9838, 0.4932, 0.6464], ["O", 0.1956, 0.3339, 0.9598], ["O", 0.4254, 0.0894, 0.6986], ["O", 0.3505, 0.1671, 0.9632], ["O", 0.9193, 0.5921, 0.7522], ["O", 0.7798, 0.1647, 0.7828], ["Zr", 0.0027, 0.0293, 0.8312], ["O", 0.9421, 0.1801, 0.8452], ["Nd", 0.9717, 0.2861, 0.6874], ["O", 0.1659, 0.0565, 0.7389], ["Zr", 0.7624, 0.064, 0.8738], ["O", 0.6465, 0.8372, 0.6461], ["O", 0.5051, 0.5073, 0.6469], ["O", 0.1649, 0.8277, 0.6498], ["Nd", 0.3428, 0.8085, 0.6816], ["Zr", 0.1673, 0.2505, 0.7493], ["O", 0.8183, 0.4082, 0.8149], ["O", 0.5236, 0.8988, 0.7617], ["O", 0.5972, 0.5962, 0.9048], ["Nd", 0.4177, 0.8216, 0.9323], ["O", 0.6385, 0.8331, 0.9644], ["O", 0.005, 0.5117, 0.9625], ["O", 0.0892, 0.562, 0.7003], ["O", 0.5894, 0.2734, 0.7652], ["O", 0.1576, 0.3396, 0.6471], ["Nd", 0.4877, 0.4539, 0.8106], ["O", 0.4308, 0.6481, 0.7957], ["Zr", 0.3413, 0.4767, 0.6721], ["O", 0.6963, 0.1054, 0.7077], ["O", 0.9086, 0.0936, 0.9057], ["O", 0.0041, 0.9986, 0.9629], ["O", 0.4439, 0.2968, 0.9113]]}, "structure_after_r2scan": {"lattice_angstrom": [[9.228, 5.328, 0.0], [-9.228, 5.328, 0.0], [0.0, 0.0, 44.895]], "sites_fractional": [["Si", 0.9968, 0.4947, 0.61], ["Si", 0.1663, 0.8294, 0.6128], ["Si", 0.9978, 0.9989, 0.6128], ["Si", 0.1634, 0.3315, 0.6105], ["Si", 0.3318, 0.6615, 0.6097], ["Si", 0.3333, 0.1671, 0.611], ["Si", 0.5021, 0.4996, 0.6104], ["Si", 0.6649, 0.8336, 0.6114], ["Si", 0.4986, 0.9957, 0.6091], ["Si", 0.6643, 0.3322, 0.6102], ["Si", 0.8336, 0.6628, 0.6107], ["Si", 0.8299, 0.166, 0.6118], ["C", 0.165, 0.6641, 0.5973], ["C", 0.3309, 0.997, 0.5976], ["C", 0.1646, 0.1649, 0.5974], ["C", 0.3331, 0.4966, 0.5964], ["C", 0.4976, 0.8294, 0.5962], ["C", 0.4994, 0.333, 0.5965], ["C", 0.6682, 0.6669, 0.5973], ["C", 0.8325, 0.0003, 0.5978], ["C", 0.6645, 0.1649, 0.5964], ["C", 0.8319, 0.4973, 0.5963], ["C", 0.0006, 0.8322, 0.5982], ["C", 0.9972, 0.33, 0.5966], ["Si", 0.1663, 0.6667, 0.5547], ["Si", 0.3322, 0.999, 0.5548], ["Si", 0.1659, 0.1662, 0.555], ["Si", 0.3333, 0.499, 0.5543], ["Si", 0.4996, 0.8325, 0.5542], ["Si", 0.4998, 0.3333, 0.5544], ["Si", 0.6671, 0.6668, 0.5547], ["Si", 0.8335, 0.0004, 0.5551], ["Si", 0.6665, 0.1664, 0.5544], ["Si", 0.8329, 0.4995, 0.5543], ["Si", 0.0005, 0.8334, 0.5552], ["Si", 0.9991, 0.3321, 0.5544], ["C", 0.1667, 0.5, 0.5404], ["C", 0.3333, 0.8333, 0.5404], ["C", 0.1667, 1.0, 0.5404], ["C", 0.3333, 0.3333, 0.5404], ["C", 0.5, 0.6667, 0.5404], ["C", 0.5, 0.1667, 0.5404], ["C", 0.6667, 0.5, 0.5404], ["C", 0.8333, 0.8333, 0.5404], ["C", 0.6667, 1.0, 0.5404], ["C", 0.8333, 0.3333, 0.5404], ["C", 0.0, 0.6667, 0.5404], ["C", 0.0, 0.1667, 0.5404], ["Si", 0.1667, 0.5, 0.4982], ["Si", 0.3333, 0.8333, 0.4982], ["Si", 0.1667, 1.0, 0.4982], ["Si", 0.3333, 0.3333, 0.4982], ["Si", 0.5, 0.6667, 0.4982], ["Si", 0.5, 0.1667, 0.4982], ["Si", 0.6667, 0.5, 0.4982], ["Si", 0.8333, 0.8333, 0.4982], ["Si", 0.6667, 1.0, 0.4982], ["Si", 0.8333, 0.3333, 0.4982], ["Si", 0.0, 0.6667, 0.4982], ["Si", 0.0, 0.1667, 0.4982], ["C", 0.1667, 0.6667, 0.4842], ["C", 0.3333, 0.0, 0.4842], ["C", 0.1667, 0.1667, 0.4842], ["C", 0.3333, 0.5, 0.4842], ["C", 0.5, 0.8333, 0.4842], ["C", 0.5, 0.3333, 0.4842], ["C", 0.6667, 0.6667, 0.4842], ["C", 0.8333, 0.0, 0.4842], ["C", 0.6667, 0.1667, 0.4842], ["C", 0.8333, 0.5, 0.4842], ["C", 0.0, 0.8333, 0.4842], ["C", 0.0, 0.3333, 0.4842], ["Si", 0.1667, 0.6667, 0.4421], ["Si", 0.3333, 0.0, 0.4421], ["Si", 0.1667, 0.1667, 0.4421], ["Si", 0.3333, 0.5, 0.4421], ["Si", 0.5, 0.8333, 0.4421], ["Si", 0.5, 0.3333, 0.4421], ["Si", 0.6667, 0.6667, 0.4421], ["Si", 0.8333, 0.0, 0.4421], ["Si", 0.6667, 0.1667, 0.4421], ["Si", 0.8333, 0.5, 0.4421], ["Si", 0.0, 0.8333, 0.4421], ["Si", 0.0, 0.3333, 0.4421], ["C", 1.0, 0.5, 0.4283], ["C", 0.1667, 0.8333, 0.4283], ["C", 0.0, 0.0, 0.4283], ["C", 0.1667, 0.3333, 0.4283], ["C", 0.3333, 0.6667, 0.4283], ["C", 0.3333, 0.1667, 0.4283], ["C", 0.5, 0.5, 0.4283], ["C", 0.6667, 0.8333, 0.4283], ["C", 0.5, 1.0, 0.4283], ["C", 0.6667, 0.3333, 0.4283], ["C", 0.8333, 0.6667, 0.4283], ["C", 0.8333, 0.1667, 0.4283], ["Si", 1.0, 0.5, 0.3861], ["Si", 0.1667, 0.8333, 0.3861], ["Si", 0.0, 0.0, 0.3861], ["Si", 0.1667, 0.3333, 0.3861], ["Si", 0.3333, 0.6667, 0.3861], ["Si", 0.3333, 0.1667, 0.3861], ["Si", 0.5, 0.5, 0.3861], ["Si", 0.6667, 0.8333, 0.3861], ["Si", 0.5, 1.0, 0.3861], ["Si", 0.6667, 0.3333, 0.3861], ["Si", 0.8333, 0.6667, 0.3861], ["Si", 0.8333, 0.1667, 0.3861], ["C", 0.1667, 0.6667, 0.372], ["C", 0.3333, 0.0, 0.372], ["C", 0.1667, 0.1667, 0.372], ["C", 0.3333, 0.5, 0.372], ["C", 0.5, 0.8333, 0.372], ["C", 0.5, 0.3333, 0.372], ["C", 0.6667, 0.6667, 0.372], ["C", 0.8333, 0.0, 0.372], ["C", 0.6667, 0.1667, 0.372], ["C", 0.8333, 0.5, 0.372], ["C", 0.0, 0.8333, 0.372], ["C", 0.0, 0.3333, 0.372], ["H", 0.1667, 0.6667, 0.3482], ["H", 0.3333, 0.0, 0.3482], ["H", 0.1667, 0.1667, 0.3482], ["H", 0.3333, 0.5, 0.3482], ["H", 0.5, 0.8333, 0.3482], ["H", 0.5, 0.3333, 0.3482], ["H", 0.6667, 0.6667, 0.3482], ["H", 0.8333, 0.0, 0.3482], ["H", 0.6667, 0.1667, 0.3482], ["H", 0.8333, 0.5, 0.3482], ["H", 0.0, 0.8333, 0.3482], ["H", 0.0, 0.3333, 0.3482], ["Si", 0.0023, 0.5015, 0.0], ["Si", 0.1681, 0.8342, 0.9983], ["Si", 0.9998, 0.9987, 0.9985], ["Si", 0.1686, 0.3326, 0.9996], ["Si", 0.3315, 0.6637, 0.0], ["Si", 0.3347, 0.1703, 0.9994], ["Si", 0.5037, 0.5048, 0.0007], ["Si", 0.6619, 0.8351, 0.9995], ["Si", 0.5018, 0.0036, 0.0011], ["Si", 0.6685, 0.3351, 0.0], ["Si", 0.8376, 0.6678, 0.9981], ["Si", 0.8337, 0.1678, 0.9992], ["C", 0.1674, 0.6685, 0.0137], ["C", 0.3333, 0.0024, 0.013], ["C", 0.1665, 0.1658, 0.0131], ["C", 0.3342, 0.499, 0.0141], ["C", 0.4972, 0.834, 0.0141], ["C", 0.5012, 0.3356, 0.0136], ["C", 0.6708, 0.6707, 0.0129], ["C", 0.8333, 0.0, 0.0129], ["C", 0.6684, 0.1687, 0.0143], ["C", 0.8348, 0.5012, 0.0133], ["C", 0.002, 0.8341, 0.013], ["C", 0.0026, 0.3344, 0.0133], ["Si", 0.1666, 0.6673, 0.0558], ["Si", 0.3327, 0.0002, 0.0557], ["Si", 0.1664, 0.1662, 0.0556], ["Si", 0.333, 0.4995, 0.0561], ["Si", 0.4994, 0.8334, 0.0561], ["Si", 0.4999, 0.3335, 0.0559], ["Si", 0.668, 0.6676, 0.0555], ["Si", 0.8333, 0.9997, 0.0554], ["Si", 0.6672, 0.167, 0.0561], ["Si", 0.8336, 0.5004, 0.0557], ["Si", 0.0002, 0.8332, 0.0554], ["Si", 0.0006, 0.3335, 0.0557], ["C", 0.1667, 0.5, 0.07], ["C", 0.3333, 0.8333, 0.07], ["C", 0.1667, 1.0, 0.07], ["C", 0.3333, 0.3333, 0.07], ["C", 0.5, 0.6667, 0.07], ["C", 0.5, 0.1667, 0.07], ["C", 0.6667, 0.5, 0.07], ["C", 0.8333, 0.8333, 0.07], ["C", 0.6667, 1.0, 0.07], ["C", 0.8333, 0.3333, 0.07], ["C", 0.0, 0.6667, 0.07], ["C", 0.0, 0.1667, 0.07], ["Si", 0.1667, 0.5, 0.1122], ["Si", 0.3333, 0.8333, 0.1122], ["Si", 0.1667, 1.0, 0.1122], ["Si", 0.3333, 0.3333, 0.1122], ["Si", 0.5, 0.6667, 0.1122], ["Si", 0.5, 0.1667, 0.1122], ["Si", 0.6667, 0.5, 0.1122], ["Si", 0.8333, 0.8333, 0.1122], ["Si", 0.6667, 1.0, 0.1122], ["Si", 0.8333, 0.3333, 0.1122], ["Si", 0.0, 0.6667, 0.1122], ["Si", 0.0, 0.1667, 0.1122], ["C", 0.1667, 0.6667, 0.1262], ["C", 0.3333, 0.0, 0.1262], ["C", 0.1667, 0.1667, 0.1262], ["C", 0.3333, 0.5, 0.1262], ["C", 0.5, 0.8333, 0.1262], ["C", 0.5, 0.3333, 0.1262], ["C", 0.6667, 0.6667, 0.1262], ["C", 0.8333, 0.0, 0.1262], ["C", 0.6667, 0.1667, 0.1262], ["C", 0.8333, 0.5, 0.1262], ["C", 0.0, 0.8333, 0.1262], ["C", 0.0, 0.3333, 0.1262], ["Si", 0.1667, 0.6667, 0.1683], ["Si", 0.3333, 0.0, 0.1683], ["Si", 0.1667, 0.1667, 0.1683], ["Si", 0.3333, 0.5, 0.1683], ["Si", 0.5, 0.8333, 0.1683], ["Si", 0.5, 0.3333, 0.1683], ["Si", 0.6667, 0.6667, 0.1683], ["Si", 0.8333, 0.0, 0.1683], ["Si", 0.6667, 0.1667, 0.1683], ["Si", 0.8333, 0.5, 0.1683], ["Si", 0.0, 0.8333, 0.1683], ["Si", 0.0, 0.3333, 0.1683], ["C", 1.0, 0.5, 0.1822], ["C", 0.1667, 0.8333, 0.1822], ["C", 0.0, 0.0, 0.1822], ["C", 0.1667, 0.3333, 0.1822], ["C", 0.3333, 0.6667, 0.1822], ["C", 0.3333, 0.1667, 0.1822], ["C", 0.5, 0.5, 0.1822], ["C", 0.6667, 0.8333, 0.1822], ["C", 0.5, 1.0, 0.1822], ["C", 0.6667, 0.3333, 0.1822], ["C", 0.8333, 0.6667, 0.1822], ["C", 0.8333, 0.1667, 0.1822], ["Si", 1.0, 0.5, 0.2243], ["Si", 0.1667, 0.8333, 0.2243], ["Si", 0.0, 0.0, 0.2243], ["Si", 0.1667, 0.3333, 0.2243], ["Si", 0.3333, 0.6667, 0.2243], ["Si", 0.3333, 0.1667, 0.2243], ["Si", 0.5, 0.5, 0.2243], ["Si", 0.6667, 0.8333, 0.2243], ["Si", 0.5, 1.0, 0.2243], ["Si", 0.6667, 0.3333, 0.2243], ["Si", 0.8333, 0.6667, 0.2243], ["Si", 0.8333, 0.1667, 0.2243], ["C", 0.1667, 0.6667, 0.2384], ["C", 0.3333, 0.0, 0.2384], ["C", 0.1667, 0.1667, 0.2384], ["C", 0.3333, 0.5, 0.2384], ["C", 0.5, 0.8333, 0.2384], ["C", 0.5, 0.3333, 0.2384], ["C", 0.6667, 0.6667, 0.2384], ["C", 0.8333, 0.0, 0.2384], ["C", 0.6667, 0.1667, 0.2384], ["C", 0.8333, 0.5, 0.2384], ["C", 0.0, 0.8333, 0.2384], ["C", 0.0, 0.3333, 0.2384], ["H", 0.1667, 0.6667, 0.2622], ["H", 0.3333, 0.0, 0.2622], ["H", 0.1667, 0.1667, 0.2622], ["H", 0.3333, 0.5, 0.2622], ["H", 0.5, 0.8333, 0.2622], ["H", 0.5, 0.3333, 0.2622], ["H", 0.6667, 0.6667, 0.2622], ["H", 0.8333, 0.0, 0.2622], ["H", 0.6667, 0.1667, 0.2622], ["H", 0.8333, 0.5, 0.2622], ["H", 0.0, 0.8333, 0.2622], ["H", 0.0, 0.3333, 0.2622], ["Nd", 0.9831, 0.8849, 0.7479], ["O", 0.8391, 0.6518, 0.6478], ["O", 0.8991, 0.4809, 0.9063], ["Zr", 0.4098, 0.8036, 0.8029], ["O", 0.6385, 0.1901, 0.8985], ["O", 0.9731, 0.7919, 0.6998], ["Zr", 0.6351, 0.7041, 0.8641], ["Zr", 0.1175, 0.6092, 0.7436], ["O", 0.3647, 0.7967, 0.8469], ["Nd", 0.181, 0.0382, 0.6808], ["O", 0.66, 0.3283, 0.9635], ["O", 0.6964, 0.5664, 0.7798], ["O", 0.5058, 0.5118, 0.9638], ["O", 0.3601, 0.995, 0.9114], ["O", 0.6411, 0.5426, 0.718], ["O", 0.9729, 0.1174, 0.7327], ["O", 0.0999, 0.5084, 0.8435], ["O", 0.9992, 0.8741, 0.7996], ["O", 0.8615, 0.4586, 0.707], ["O", 0.1012, 0.4101, 0.7527], ["Zr", 0.3593, 0.3973, 0.935], ["O", 0.3829, 0.4104, 0.7653], ["O", 0.6609, 0.3281, 0.6469], ["O", 0.3276, 0.6517, 0.9641], ["O", 0.4406, 0.0122, 0.8], ["Nd", 0.5385, 0.6542, 0.7495], ["Zr", 0.9781, 0.623, 0.6768], ["Zr", 0.2557, 0.5922, 0.8712], ["O", 0.1948, 0.0477, 0.8554], ["Nd", 0.1665, 0.0237, 0.9233], ["O", 0.2281, 0.33, 0.703], ["Zr", 0.017, 0.6586, 0.9319], ["O", 0.5023, 0.0141, 0.9641], ["O", 0.9991, 0.9982, 0.6494], ["Nd", 0.6867, 0.4243, 0.8832], ["O", 0.2383, 0.8144, 0.7289], ["Nd", 0.9154, 0.6358, 0.8127], ["O", 0.8268, 0.8968, 0.8499], ["Nd", 0.7998, 0.8363, 0.9308], ["O", 0.249, 0.4448, 0.9049], ["O", 0.7579, 0.8491, 0.7334], ["Nd", 0.4181, 0.0424, 0.8608], ["O", 0.3298, 0.6477, 0.6464], ["Nd", 0.984, 0.3211, 0.9296], ["O", 0.5042, 0.9912, 0.6462], ["Nd", 0.0219, 0.3406, 0.8053], ["Zr", 0.7328, 0.4676, 0.7442], ["O", 0.9921, 0.8079, 0.9093], ["O", 0.8352, 0.1747, 0.9633], ["O", 0.7163, 0.5857, 0.8423], ["O", 0.3375, 0.1704, 0.647], ["Nd", 0.7309, 0.7396, 0.6818], ["Zr", 0.5257, 0.1785, 0.9354], ["O", 0.2164, 0.677, 0.7848], ["Zr", 0.6537, 0.2023, 0.8057], ["O", 0.548, 0.2763, 0.8353], ["O", 0.1693, 0.8322, 0.9611], ["Nd", 0.4015, 0.0414, 0.7485], ["Zr", 0.7541, 0.0395, 0.7436], ["O", 0.8518, 0.6716, 0.9613], ["O", 0.4281, 0.5591, 0.8537], ["O", 0.2055, 0.6821, 0.9056], ["O", 0.6559, 0.084, 0.8415], ["O", 0.1269, 0.1877, 0.7934], ["O", 0.623, 0.8585, 0.8915], ["Zr", 0.6286, 0.1641, 0.6718], ["O", 0.4612, 0.6633, 0.6999], ["O", 0.8191, 0.1772, 0.6487], ["O", 0.9888, 0.4885, 0.6466], ["O", 0.1771, 0.3287, 0.962], ["O", 0.448, 0.0657, 0.698], ["O", 0.3404, 0.1815, 0.9616], ["O", 0.9483, 0.6265, 0.7589], ["O", 0.7935, 0.1437, 0.7825], ["Zr", 0.0452, 0.0385, 0.829], ["O", 0.9716, 0.176, 0.8433], ["Nd", 0.9903, 0.3069, 0.6882], ["O", 0.2114, 0.0835, 0.7367], ["Zr", 0.792, 0.0509, 0.8693], ["O", 0.6583, 0.8344, 0.6473], ["O", 0.5057, 0.5059, 0.6477], ["O", 0.1671, 0.8192, 0.6511], ["Nd", 0.3633, 0.811, 0.6844], ["Zr", 0.1901, 0.2661, 0.7484], ["O", 0.837, 0.3963, 0.8077], ["O", 0.535, 0.8955, 0.7544], ["O", 0.6572, 0.6184, 0.9005], ["Nd", 0.4328, 0.8244, 0.9318], ["O", 0.6419, 0.8342, 0.9632], ["O", 0.0069, 0.5063, 0.9633], ["O", 0.1443, 0.578, 0.6971], ["O", 0.6083, 0.2652, 0.762], ["O", 0.1621, 0.344, 0.6474], ["Nd", 0.495, 0.4499, 0.8121], ["O", 0.5129, 0.6926, 0.8001], ["Zr", 0.3456, 0.491, 0.6724], ["O", 0.7447, 0.1465, 0.7074], ["O", 0.9131, 0.0924, 0.9056], ["O", 0.0019, 0.9938, 0.9618], ["O", 0.4499, 0.3002, 0.9102]]}, "definitions": "The barrier for holes is the channel's valence edge less the insulator's, and that for electrons is the insulator's conduction edge less the channel's. By our own rule, the glass's valence edge passes over one filled level for every 20 anions, which in oxides usually puts it 0.2 to 0.7 eV under the highest, and with nitrogen can put it further. Its conduction edge passes over up to as many empty levels that are spread over fewer than ten atoms.", "run_times": ["r²SCAN and HSE06 on the channel's crystal in our DFT code (8 atoms): 8 s on 16 vCPUs (Intel Xeon).", "melt, quench and vibrations of the glass with PET-MAD, 6 runs (99 atoms): 1,212 to 2,314 s each on 4 vCPUs (AMD EPYC, Intel Xeon).", "r²SCAN relaxation of the glass in our DFT code, 6 runs (99 atoms): 131 to 801 s each on 16 vCPUs (AMD EPYC, Intel Xeon).", "levels of the glass in our DFT code, once with HSE06 and twice with dielectric-dependent PBE0, 6 runs (99 atoms): 216 to 398 s each on 16 vCPUs (AMD EPYC).", "melt and quench of the insulator on the channel with PET-MAD, 10 runs (268 atoms): 650 to 2,106 s each on 16 vCPUs (AMD EPYC, Intel Xeon).", "r²SCAN relaxation of the stack in our DFT code, 10 runs (364 atoms): 235 to 566 s each on 16 vCPUs (AMD EPYC, Intel Xeon)."]}